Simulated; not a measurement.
{"formula": "MgNiW2O8", "space_group": "P1", "property": "lattice thermal conductivity", "of": {"temperature_K": 600}, "method": {"name": "the phonons' Boltzmann equation with three-phonon, four-phonon and isotope scattering but none by spins, and wave-like tunnelling between branches, on forces from r²SCAN+U", "program": "The DFT code, phono3py 4.13 and FourPhonon 1.3, with our own scripts for the force constants", "known_error": "In our test of r²SCAN near 300 K on 7 crystals with such strongly damped phonons, it was typically a factor of 1.4 from the measured value, and mostly too low. None of those was a metal or a magnet, or held hydrogen."}, "notes": ["The crystal is taken as perfectly ordered, and any mixing of its elements on one kind of site, as in a solid solution, would usually lower the conductivity, and greatly if their masses differ widely.", "The conductivity is a mean over directions, for the perfect lattice as it is at 0 K, whether or not that survives to this temperature.", "The force constants were fitted to the forces in 142 randomly displaced supercells, with Born charges found by perturbation theory with PBEsol+U, on the crystal as relaxed in that, with a U of 6.2 eV on Ni and 6.2 eV on W.", "The forces are those of the antiferromagnetic state that was calculated, at 0 K. Heat that the spins carry is left out, and so is their scattering of phonons. That scattering would lower the lattice's part, above all where the spins are disordered. In our test at 300 K, MnF₂, MnO and MnTe, and NiO and Fe₂O₃ with a U, came out at 0.7 to 1.4 times their measured conductivities, but Cr₂O₃ at 3.4 times.", "The strongest bonds set the cubic forces' share, which says little of a loosely held atom.", "The carriers' medians are weighted by the heat that each mode carries, and that of the free path needn't be the product of the other two. These medians follow whichever modes still carry the heat, so more scattering can raise them.", "Branches are counted from the lowest at each wavevector.", "The phonons' mesh has 729 wavevectors, and a listed mode's share of the heat is that of all its equivalent wavevectors together. The modes nearest Γ also stand for the longer waves that the mesh misses, so their shares, and those of the lowest frequencies, depend on the mesh.", "Tunnelling between branches is in the conductivity, and is left out of the shares of the heat and of the medians.", "An element's sites are numbered in the order in which the structure lists them.", "The heat capacity and the diffusivity too are the vibrations' alone.", "Wavevectors q are in the reciprocal axes of the conventional cell.", "The values leave out spin–orbit coupling.", "The remaining notes are on the crystal's structure and ground state.", "In our tests on oxides of divalent Mn or Ni, the gap in r²SCAN with a U was mostly too narrow, by up to 1.8 eV.", "r²SCAN+U can choose the wrong magnetic order, or give one to a crystal that really has none."], "caution": "Some of these results are doubtful; see the notes after them.", "structure": {"cell": {"a": 4.919, "b": 5.709, "c": 5.769, "alpha": 69.64, "beta": 88.72, "gamma": 64.58}, "sites": [["Mg", "1a", 0, 0, 0], ["Ni", "1a", 0.5245, 0.9607, 0.6961], ["W", "1a", 0.2961, 0.426, 0.0394], ["W", "1a", 0.7614, 0.482, 0.3871], ["O", "1a", 0.1976, 0.2509, 0.3762], ["O", "1a", 0.2597, 0.2039, 0.8978], ["O", "1a", 0.2964, 0.7228, 0.7941], ["O", "1a", 0.3588, 0.6677, 0.2501], ["O", "1a", 0.7044, 0.2381, 0.1619], ["O", "1a", 0.7483, 0.2008, 0.653], ["O", "1a", 0.7751, 0.7057, 0.5234], ["O", "1a", 0.8587, 0.6876, 0.0411]], "relaxed_in": "r²SCAN+U (U = 2.4 eV on Ni and 3 eV on W)", "starting_structure": "a calculated one from the Materials Project"}, "values": {"conductivity_W_per_m_K": 2.7, "conductivity_by_axis_W_per_m_K": {"a": 3.1, "b": 2.9, "c": 2.2}, "principal_conductivities_W_per_m_K": [2.1, 2.6, 3.3], "isotopically_pure_conductivity_W_per_m_K": 2.7, "conductivity_in_100_nm_grains_W_per_m_K": 2.2, "conductivity_by_axis_within_one_100_nm_grain_W_per_m_K": {"a": 2.6, "b": 2.3, "c": 1.8}, "frequency_below_which_heat_is_carried_in_100_nm_grains_cm-1": {"50%": 68, "90%": 308}, "percent_of_heat_by_the_lowest_three_branches_in_100_nm_grains": 77, "lattice_thermal_diffusivity_mm2_per_s": 0.81, "isochoric_heat_capacity_MJ_per_m3_K": 3.33, "heat_carriers": {"median_free_path_nm": 16, "median_speed_km_per_s": 2.7, "median_lifetime_ps": 5.1, "percent_of_heat_capacity_that_carries_half_the_heat": 0.66}, "frequency_below_which_heat_is_carried_cm-1": {"50%": 58, "90%": 254}, "percent_of_heat_by_frequency_cm-1": {"0 to 50": 40, "50 to 100": 39, "100 to 150": 6, "150 to 200": 2, "200 to 250": 2, "250 to 300": 2, "300 to 350": 1, "350 to 400": 1, "400 to 450": 1, "450 to 500": 1, "over 500": 5}, "percent_of_heat_by_branch": {"1": 26, "2": 31, "3": 25, "4": 3, "5": 1, "6": 1, "7 to 36": 13}, "modes_that_carry_the_most_heat": [{"branch": 2, "at": "q = (1/9, 1/9, 0)", "equivalent_wavevectors": 2, "frequency_cm-1": 27, "speed_km_per_s": 3.1, "lifetime_ps": 46, "percent_of_heat": 3.3}, {"branch": 3, "at": "q = (0, 1/9, 0)", "equivalent_wavevectors": 2, "frequency_cm-1": 45, "speed_km_per_s": 5.6, "lifetime_ps": 14, "percent_of_heat": 2.9}, {"branch": 3, "at": "q = (1/9, 0, 0)", "equivalent_wavevectors": 2, "frequency_cm-1": 45, "speed_km_per_s": 5.2, "lifetime_ps": 13, "percent_of_heat": 2.7}, {"branch": 3, "at": "q = (1/9, 1/9, 0)", "equivalent_wavevectors": 2, "frequency_cm-1": 51, "speed_km_per_s": 5.8, "lifetime_ps": 8.1, "percent_of_heat": 2.0}, {"branch": 1, "at": "q = (0, 1/9, 1/9)", "equivalent_wavevectors": 2, "frequency_cm-1": 21, "speed_km_per_s": 2.6, "lifetime_ps": 40, "percent_of_heat": 1.9}, {"branch": 2, "at": "q = (0, 1/9, 1/9)", "equivalent_wavevectors": 2, "frequency_cm-1": 28, "speed_km_per_s": 3.2, "lifetime_ps": 25, "percent_of_heat": 1.8}, {"branch": 3, "at": "q = (0, 0, 1/9)", "equivalent_wavevectors": 2, "frequency_cm-1": 35, "speed_km_per_s": 4.9, "lifetime_ps": 10, "percent_of_heat": 1.6}, {"branch": 1, "at": "q = (1/9, 0, −1/9)", "equivalent_wavevectors": 2, "frequency_cm-1": 27, "speed_km_per_s": 2.6, "lifetime_ps": 36, "percent_of_heat": 1.6}], "heat_capacity_weighted_anharmonic_linewidth_percent_of_frequency": 4.2, "cubic_forces_at_classical_thermal_displacements_percent_of_harmonic": 19, "four_phonon_percent_of_heat_carrying_phonons_scattering": 10, "tunnelling_percent_of_conductivity": 18}, "ground_state": {"method": "r²SCAN+U", "program": "dft", "energy_above_hull_meV_per_atom": 52, "magnetic_order": "antiferromagnetic"}, "notes_on_the_results": {"notes": ["The direction of the lowest principal value lies 17° from c.", "The conductivity would be 9% higher without four-phonon scattering, and unchanged in the relaxation-time approximation.", "Our own correction for the longest sound waves, which phono3py's mesh samples poorly, gives 12% of the conductivity.", "The grains' walls are taken to scatter every phonon. The conductivity in grains includes 0.48 W/(m K) of tunnelling, which was calculated again with the walls' scattering added to the modes' widths. The values by axis within one grain include tunnelling.", "Tunnelling isn't calculated again for the mean values without four-phonon scattering and with one isotope of each element, but is held at 0.48 W/(m K).", "By the fitted force constants, the lowest optical mode at Γ is 101 cm⁻¹, with 79% of its kinetic energy on W (40% on W2 and 39% on W1) and 11% on Mg; and the lowest mode of the waves that double the cell, at q = (0, 1/2, 0), is 68 cm⁻¹, with 77% of its kinetic energy on W (39% on W1 and 38% on W2) and 19% on O. A mode can be low because its atoms are heavy, so these shares needn't show which atom is held most loosely.", "At 600 K its phonons are strongly damped. Heat then also shifts their frequencies, which is left out, and can change the value by a third or more.", "A separate calculation of its harmonic spectrum, by frozen waves, found no imaginary mode at its own wavevectors.", "The remaining notes are on the crystal's structure and ground state.", "Learned potentials relaxed some other structures of this formula and put them higher, and DFT didn't calculate them, so one may still be lower."]}, "run_times": {"this_property": ["Drawing of randomly displaced supercells: 5 s on 4 vCPUs (AMD EPYC).", "r²SCAN+U single point, 146 runs (spin-polarised): from 14 s (72 atoms, 4 k-points) to 89 s (120 atoms, 2×2×2 k-mesh) on 16 vCPUs (AMD EPYC), summing to 1.7 h.", "PBEsol+U single point (24 atoms, 36 k-points, spin-polarised): 47 s on 4 vCPUs (AMD EPYC).", "PBEsol+U single point (24 atoms, 160 k-points, spin-polarised): 52 s on 16 vCPUs (AMD EPYC).", "PBEsol+U relaxation (24 atoms, 36 k-points, spin-polarised, 6 steps): 19 s on 16 vCPUs (AMD EPYC).", "PBEsol+U single point with band energies, 2 runs (24 atoms, 160 k-points, spin-polarised): 36 s (bands at 68 k-points) and 77 s (bands at 156 k-points) on 16 vCPUs (AMD EPYC).", "PBEsol+U DFPT permittivity and Born charges with their ground state (24 atoms, 36 k-points, further k-points of its own for the field's response, spin-polarised): 1.7 min on 16 vCPUs (AMD EPYC).", "phono3py and FourPhonon, phonon Boltzmann transport with three-phonon scattering and randomly sampled four-phonon processes, after a fit of force constants to given forces (12 atoms, 729 three-phonon q-points): 20 min on 16 vCPUs (Intel Xeon).", "Together these used 34 vCPU-hours."]}}